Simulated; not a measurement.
{"formula": "Nb4Fe2N", "space_group": "Fd-3m", "property": "pair of antisites", "of": {"defect": "Fe and Nb on each other's sites", "charge": 0}, "method": {"name": "r²SCAN supercell, relaxed in a fixed cell", "program": "dft", "known_error": "It wasn't checked against measurement; in our tests larger cells changed it by up to 0.52 eV, and may change it by more where the two atoms aren't neighbours or leave their sites."}, "notes": ["Two nearby atoms of unlike elements, from among Fe and Nb, were exchanged in a ferromagnetic supercell of 56 atoms that repeats every 8.3 Å, and all atoms were relaxed in the fixed cell.", "An element's sites are numbered in the order in which the structure lists them.", "The remaining notes are on the crystal's structure and ground state.", "r²SCAN can give a metal moments that are too large, or that the real one lacks, and can choose the wrong order."], "structure": {"origin_choice": 2, "cell": {"a": 11.687}, "sites": [["Nb", "16c", 0, 0, 0], ["Nb", "48f", 0.4403, 0.125, 0.125], ["Fe", "32e", 0.2065, 0.2065, 0.2065], ["N", "16d", 0.5, 0.5, 0.5]], "relaxed_in": "r²SCAN", "starting_structure": "a calculated one from the Materials Project"}, "values": {"energy_to_exchange_two_nearby_atoms_eV": 1.03}, "ground_state": {"method": "r²SCAN", "program": "dft", "energy_above_hull_meV_per_atom": 0, "magnetic_order": "ferromagnetic"}, "notes_on_the_results": {"notes": ["The cheapest pair is Fe–Nb1 (2.52 Å), whose exchange takes 1.03 eV.", "The mean distance to the atoms that were nearest to each site goes from 2.67 to 2.72 Å with Nb on Fe's site (4 Fe and 5 Nb, which end at 2.51 to 2.89 Å) and from 2.52 to 2.45 Å with Fe on Nb1's site (1 Nb and 5 Fe).", "The exchanged atoms' moments: Fe +2.5 μB, against +2.5 on its own site. Each is counted in a sphere whose size follows the atom's shortest bond, so part of a change can come from that. It changes the crystal's net moment by −2.95 μB.", "A learned potential (PET-OMat) gave DFT its first guess, and found no other low minimum by pushing the atoms around this pair, leaving aside any in which it goes back. Further pairs were relaxed only with that potential, which puts Fe–Nb2 (2.79 Å) and Fe–Nb2 (3.05 Å) higher, though it can misrank them."]}, "run_times": {"this_property": ["The learned potential PET-OMat, relaxations of a supercell with an antisite pair (56 atoms, 3 defect positions): 31 s on 16 vCPUs (AMD EPYC).", "r²SCAN relaxation in a fixed cell, 2 runs (56 atoms, 25 k-points, spin-polarised, 4 steps): 74 to 88 s each on 16 vCPUs (AMD EPYC).", "r²SCAN single point, 5 runs (spin-polarised): from 61 s (56 atoms, 25 k-points) to 26 min (56 atoms, 196 k-points) on 16 vCPUs, summing to 32 min.", "r²SCAN single point (28 atoms, 50 k-points, spin-polarised): 39 s on 4 vCPUs (Intel Xeon).", "Together these used 9.4 vCPU-hours.", "Its runs, timed or not, include those on the perfect crystal."]}}